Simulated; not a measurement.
{"formula": "La3Mg3IrPt2", "space_group": "P-62m", "property": "optical response and colour of a metal", "method": {"name": "r²SCAN", "program": "dft", "known_error": "In our tests on 21 metals, its reflectance near 633 nm missed the measured one by 4 percentage points in the median, but by 19 to 28 in copper, TiN and AuAl₂, and in an earlier test by 38 in VN."}, "notes": ["The spectrum is that of independent particles, without local fields or spin–orbit coupling. The free electrons' damping isn't calculated, but taken as 0.1 eV. The transitions between bands are smeared by 0.1 eV, and their lifetimes, which would smooth peaks and dips, are left out.", "A reflectance is a flat surface's at normal incidence, and the colour is that of its mirror reflection in daylight. They and ε are means over polarisations. The film is free-standing and has that mean ε, and the sunlight is AM1.5G. The sphere is far smaller than the wavelength, and a value for a range is a mean over photon energy. The dip is the lowest clear local minimum from 390 to 750 nm, and its place is only rough.", "r²SCAN misplaces the f levels of La, so the transitions from or to them are unreliable.", "The lowest plasmon is taken as the first energy at which ε₁ rises through zero with an ε₂ under 2, or under 5 if that zero is sharp. The strongest peak of energy loss can lie far higher. Over 8 eV ε₁ often grazes zero, so the plasmon can be many eV wide, and another zero could have counted. Its energy hasn't been tested against measurement."], "values": {"unscreened_plasma_energy_of_free_electrons_eV": 3.03, "least_unscreened_plasma_energy_over_polarisations_eV": 2.73, "polarisation_of_plasmon_and_onset": "along c", "lowest_plasmon_eV": 12.08, "interband_onset_eV": null, "reflectance_percent": {"450 nm": 41, "550 nm": 48, "633 nm": 61, "650 nm": 61}, "permittivity_at_633_nm": {"ε1": -7.5, "ε2": 15}, "dip_in_reflectance": {"wavelength_nm": 460, "reflectance_percent": 41}, "interband_ε2": {"0.5 eV": 82, "0.75 eV": 51, "1 eV": 46, "1.25 eV": 27, "1.5 eV": 19, "2 eV": 13, "3 eV": 11, "5 eV": 7.1}, "plasmonic_quality_−ε1/ε2_at_633_nm": 0.52, "colour_CIELAB": {"L*": 76, "a*": 8, "b*": 10, "C*": 13}, "sunlight_absorbed_by_an_opaque_piece_percent": 40, "daylight_through_a_10_nm_film_percent": 38, "width_of_hyperbolic_range_eV": 0.0, "absorption_of_a_small_sphere_in_water_um2_per_um3": {"400 to 700 nm": 21, "700 to 1350 nm": 5.7}, "mean_interband_ε2_from_800_to_2500_nm": 42}, "structure": {"cell": {"a": 7.57, "c": 4.222}, "sites": [["La", "3f", 0.4094, 0, 0], ["Mg", "3g", 0.7671, 0, 0.5], ["Ir", "1a", 0, 0, 0], ["Pt", "2d", "1/3", "2/3", 0.5]], "relaxed_in": "r²SCAN", "starting_structure": "a calculated one from the Open Quantum Materials Database"}, "ground_state": {"method": "r²SCAN", "program": "dft", "energy_above_hull_meV_per_atom": 9, "magnetic_order": "none"}, "notes_on_the_results": {"notes": ["The free electrons' plasma energy is 3.03 eV (2.7 across c and 3.6 along c). The plasmon is given for light polarised along c, where the crystal conducts best. That polarisation's ε₁ first rises through zero at 2.79 eV, but with an ε₂ of 8.9 that is too damped to count as a plasmon. The lowest zero that is sharp, or has little loss, is the plasmon at 12.08 eV.", "For light polarised along c, the ε₂ of the transitions between bands is already over 1 at 0.3 eV, the lowest energy that is looked at, so no onset is given. A clear window, in which it stays under 1 just above the plasmon, is looked for only where the plasmon lies under 5 eV.", "At 633 nm, depending on the polarisation, it reflects 59% across c and 67% along c, a contrast of 8 points.", "The absorption of a small sphere of it in water has no strong, clear peak between 0.5 and 5 eV, but rises to 72 μm² per μm³ by 5 eV. The sphere's plasmon needs ε₁ near −3.5 and a small ε₂.", "From 3.16 eV to 3.80 eV, ε₁ is negative for one polarisation and positive for another, and that is the widest of several such stretches. But to count as hyperbolic it has to be larger in size than ε₂ in both, and no such range is 0.05 eV wide. Within that stretch it comes nearest at 3.64 eV, where ε is −1.6 + 9.9i across c and 1.3 + 11i along c."]}, "run_times": {"this_property": ["r²SCAN single point with independent-particle optics (9 atoms, 360 k-points, 170 bands, k·p interpolation between the k-points): 2.4 min on 4 vCPUs (AMD EPYC)."]}}